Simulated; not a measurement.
{"formula": "BaCuScS3", "space_group": "Cmcm", "property": "relaxed structure and formation energy", "method": {"name": "r²SCAN", "program": "dft", "known_error": "On compounds other than oxides and halides in our tests, it missed measured formation enthalpies by 0.06 eV per atom and volumes by 1.6% on average. Its competing phases and elements may have used any of our builds. Put on one zero, their energies agreed within 0.13 meV per atom in nine of ten, but about one magnetic run in fifty ended in another state."}, "notes": ["A learned potential took the relaxation's first steps, and DFT finished it. No distortion of lower symmetry was looked for, except any that an order of spins or orbitals brings, so the crystal may be unstable against one.", "The hull is built from a list of measured and predicted phases of these elements, in the same method. Most of those were relaxed by a learned potential and then loosely by DFT, which in a few left the potential's cell as it was.", "In our tests the cohesive energies of 22 transition metals missed by 0.4 eV per atom on average, and a compound carries its elements' errors in proportion.", "A label such as S1 counts that element's sites, in the structure's order.", "The formation energy is relative to bcc Ba, fcc Cu, hcp Sc (ferromagnetic in r²SCAN, unlike the real metal; the moments lower that metal by about 40 meV per Sc atom) and orthorhombic S₈.", "Our list of phases has no other structure of this formula, so none was compared.", "r²SCAN puts Cu's and Ag's filled d levels too high, so such a compound's gap is typically 0.6 to 1.1 eV too narrow, and can close."], "values": {"formation_energy_eV_per_atom": -1.893, "energy_above_hull_meV_per_atom": 0, "cohesive_energy_eV_per_atom": 5.03, "band_gap_eV": 1.06, "gap_is_direct": false, "least_direct_gap_eV": 1.23, "density_g_per_cm3": 4.43, "volume_Å3_per_atom": 21.39, "magnetic_order": "none", "dimensions_of_bonding": 3, "is_polar": false, "nearest_neighbours_Å": {"Cu–S": 2.3, "Sc–S": 2.59, "Ba–S": 3.12}, "neighbours": {"Ba": "8 S (2 at 3.12, 4 at 3.24 and 2 at 3.38 Å)", "Cu": "4 S (2 at 2.30 and 2 at 2.33 Å) and 4 Sc at 3.16 Å [CuS₄ tetrahedron]", "Sc": "6 S (2 at 2.59 and 4 at 2.64 Å) and 4 Cu at 3.16 Å [ScS₆ octahedron, angles 85 to 95°]", "S1": "2 Cu at 2.33 Å (113° apart), 2 Sc at 2.59 Å and 2 Ba at 3.12 Å", "S2": "1 Cu at 2.30 Å, 2 Sc at 2.64 Å and 3 Ba (2 at 3.24 and 1 at 3.38 Å)"}, "shortest_distances_of_other_pairs_Å": {"Ba–Cu": 3.58, "Ba–Ba": 3.89, "Cu–Cu": 3.89, "Sc–Sc": 3.89}, "lowest_mixture_of_other_formulas": [{"formula": "Ba3Sc2S6", "space_group": "R-3c", "share_of_atoms": 0.524, "formation_energy_eV_per_atom": -2.383, "structure_is_from": "our own calculations"}, {"formula": "CuScS2", "space_group": "P3m1", "share_of_atoms": 0.286, "formation_energy_eV_per_atom": -1.493, "structure_is_from": "the Materials Project"}, {"formula": "BaCu3S3", "space_group": "Pm-3n", "share_of_atoms": 0.167, "formation_energy_eV_per_atom": -0.911, "structure_is_from": "Alexandria"}, {"formula": "Cu", "share_of_atoms": 0.024}], "energy_above_that_mixture_meV_per_atom": -67}, "measured": ["The measured optical gap is 2.06 eV, at an unstated temperature, by diffuse reflectance, on a powder, taken here to be of the form with space group Cmcm (Azarapin et al., European Journal of Inorganic Chemistry, 2021).", "Measured: band gap 2.06 eV (powder, diffuse reflection spectroscopy)."], "structure": {"cell": {"a": 3.894, "b": 13.446, "c": 9.805}, "sites": [["Ba", "4c", 0, 0.256, 0.25], ["Cu", "4c", 0, 0.5328, 0.25], ["Sc", "4a", 0, 0, 0], ["S", "4c", 0, 0.9375, 0.25], ["S", "8f", 0, 0.3732, 0.5545]], "relaxed_in": "r²SCAN", "before_relaxation": {"source": "a calculated one from the Open Quantum Materials Database", "space_group": "Pnma", "cell": {"a": 9.824, "b": 3.908, "c": 13.452}, "sites": [["Ba", "4c", 0.2481, 0.25, 0.0046], ["Cu", "4c", 0.2539, 0.25, 0.2817], ["Sc", "4c", 0.4955, 0.25, 0.7501], ["S", "4c", 0.0575, 0.25, 0.3769], ["S", "4c", 0.2457, 0.25, 0.6859], ["S", "4c", 0.4499, 0.25, 0.3768]]}}, "notes_on_the_results": {"notes": ["The crystal's relaxation began in space group Pnma with 24 atoms in the primitive cell, and ended within 0.03 Å of the higher symmetry of space group Cmcm.", "Through its 8 S, Ba shares faces with 2 Ba, edges with 4 Ba, 3 Cu and 6 Sc, and corners with 4 Cu and 4 Sc. Through its 4 S, Cu shares edges with 3 Ba and 4 Sc, and corners with 4 Ba and 2 Cu (Cu–S–Cu 113°). Through its 6 S, Sc shares edges with 6 Ba, 4 Cu and 2 Sc, and corners with 4 Ba and 2 Sc (Sc–S–Sc 142°).", "The relaxed crystal is itself among the listed phases, one from the Materials Project, and the Materials Project or the COD lists a sample in that entry's space group, which needn't be the relaxed crystal's.", "No moments survive from a start with parallel spins.", "The band gap is indirect, from Γ to the zone-boundary point k = (0, 1, 0). The least direct gap lies at the zone-boundary point k = (0, 1, 0). Here k is in the reciprocal axes of the conventional cell."]}, "run_times": {"relaxation_and_ground_state": ["The learned potential PET-MAD, first guess at the structure, which DFT may not use (24 atoms): 11 s on 4 vCPUs (AMD EPYC).", "r²SCAN single point, 3 runs: from 13 s (12 atoms, 48 k-points, spin-polarised) to 25 s (24 atoms, 20 k-points, spin-polarised) on 4 vCPUs (AMD EPYC), summing to 54 s.", "r²SCAN relaxation, 2 runs (24 atoms): 12 s (20 k-points, 7 steps) and 16 s (84 k-points, 2 steps) on 16 vCPUs (AMD EPYC).", "r²SCAN relaxation (12 atoms, 48 k-points, 2 steps): 9 s on 4 vCPUs (AMD EPYC).", "r²SCAN single point with band energies (12 atoms, 48 k-points, bands at 86 k-points): 8 s on 16 vCPUs (AMD EPYC).", "r²SCAN single point with band energies (12 atoms, 48 k-points, bands at 23 k-points): 10 s on 4 vCPUs (AMD EPYC).", "Together these used 15 vCPU-minutes."]}}